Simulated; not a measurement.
{"formula": "PuH2Br", "space_group": "R-3m", "property": "one free layer's structure and bands, and the energy to peel it off the crystal", "method": {"name": "r²SCAN+rVV10, with HSE06 for the gap that is marked so", "program": "dft", "known_error": "Layers with moments or a Hubbard U are all but untested against measurement, and in our tests of r²SCAN+rVV10 on others its exfoliation energies lay within the wide scatter of measurements for three crystals and 35% under the one measurement for a fourth, the gaps of 11 monolayers were on average a fifth narrower than tunnelling spectra give on a substrate (which itself narrows them), and the ionisation energies of three dichalcogenides were within 0.15 eV of the usual values on a substrate, so that with the narrow gaps their affinities came out 0.4 to 0.6 eV too large, while wide-gap BN's ionisation energy was 1.5 eV too small. Those tests were all without HSE06."}, "notes": ["The gap is called direct or indirect in the zone of the layer's magnetic cell.", "X lies along the layer's a, and Y along its b.", "The f electrons may fill other orbitals in each run in HSE06 or with spin–orbit coupling, which isn't checked, so those gaps are less sure.", "The layer's other figures leave out spin–orbit coupling.", "The free layer keeps the order of spins that it has within the crystal, and no other was tried.", "The crystal's spins or orbitals distort it. The bulk structure given here averages that out, but the layer keeps it, and its strain and contacts are counted from the distorted crystal.", "The shortest contact between the crystal's layers is Br–Br.", "The layer was relaxed with about 14 Å of vacuum between its images, keeping its symmetry, and wasn't tested for distortions or unstable vibrations. Its cell is converged to about 0.3% by its stress, with any steps made between relaxations in fixed cells.", "The space group and the ground state are the bulk crystal's, as are the sizes of the errors in the later notes, though their warnings about the method hold for the layer too.", "The remaining notes are on the crystal's structure and ground state.", "A partly filled 5f shell has several states in r²SCAN, and a calculation can end in one that is up to 0.1 eV per atom above the lowest, with another gap and another ranking of the magnetic orders.", "r²SCAN puts the filled 5f levels of plutonium too high and the empty ones too low, so the real gap may be much wider than r²SCAN's.", "The ground state's two gaps alone don't show whether spin–orbit coupling has inverted the bands.", "With spin–orbit coupling a gap in r²SCAN+rVV10 is usually too narrow, unless the bands are inverted, so it needn't be nearer the real one than the gap without.", "r²SCAN+rVV10 can choose the wrong magnetic order, or give one to a crystal that really has none."], "caution": "Some of these results are doubtful; see the notes after them.", "structure": {"free_layer": {"layer_group_in_its_standard_setting": "p-3m1", "cell": {"a": 3.838, "b": 6.662, "gamma": 90.0}, "columns": ["element", "x", "y", "height_Å", "moment_within_its_sphere_μB"], "atoms": [["Pu", 0.0014, 0.3338, -1.637, 4.24], ["Pu", 0.5014, 0.8338, -1.637, -4.24], ["Pu", 0.0014, 0.6662, 1.637, 4.24], ["Pu", 0.5014, 0.1662, 1.637, -4.24], ["H", 0.0014, 0.0015, -1.417, 0.0], ["H", 0.5014, 0.5015, -1.417, 0.0], ["H", 0.0014, 0.6678, -0.654, 0.0], ["H", 0.5014, 0.1678, -0.654, 0.0], ["H", 0.0014, 0.3322, 0.654, 0.0], ["H", 0.5014, 0.8322, 0.654, 0.0], ["H", 0.0014, 0.9985, 1.417, 0.0], ["H", 0.5014, 0.4985, 1.417, 0.0], ["Br", 0.0014, 0.6666, -3.622, 0.01], ["Br", 0.5014, 0.1666, -3.622, -0.01], ["Br", 0.0014, 0.3334, 3.622, 0.01], ["Br", 0.5014, 0.8334, 3.622, -0.01]], "relaxed_in": "r²SCAN+rVV10"}, "bulk_crystal": {"cell": {"a": 3.842, "c": 31.096}, "sites": [["Pu", "6c", 0, 0, 0.1141], ["H", "6c", 0, 0, 0.1877], ["H", "6c", 0, 0, 0.4544], ["Br", "6c", 0, 0, 0.283]], "relaxed_in": "r²SCAN+rVV10", "starting_structure": "a calculated one, made by putting other elements into a structure from the Materials Project or the Crystallography Open Database and relaxing it with the learned potential PET-OMat"}}, "values": {"exfoliation_energy_meV_per_Å2": 15.6, "exfoliation_energy_meV_per_atom": 25, "layer_band_gap_eV": 0.89, "layer_gap_is_direct": null, "layer_least_direct_gap_eV": 0.92, "layer_least_direct_gap_at": "Γ", "layer_band_gap_hse06_eV": 3.19, "layer_band_gap_with_spin_orbit_eV": 0.56, "layer_ionisation_energy_eV": 5.59, "layer_electron_affinity_eV": 4.69, "layer_magnetic_order": "antiferromagnetic", "layer_thickness_between_outermost_nuclei_Å": 7.24, "layer_strain_when_freed_percent": 0.0, "layer_spacing_in_the_crystal_Å": 10.37, "shortest_contact_between_layers_Å": 3.83}, "ground_state": {"method": "r²SCAN+rVV10", "program": "dft", "energy_above_hull_meV_per_atom": 0, "magnetic_order": "antiferromagnetic"}, "notes_on_the_results": {"notes": ["The layer's gap comes out indirect, with its valence top at a point 0.4 of the way from Γ to X and its conduction bottom at S, but by under 0.1 eV, too little for the method to settle.", "In HSE06, by the DFT code, at the same positions and without spin–orbit coupling, the layer's gap is 3.19 eV. The crystal's gap in HSE06 is 3.15 eV.", "In the DFT code's r²SCAN+rVV10, the layer's gap is 0.56 eV with spin–orbit coupling and 0.89 eV without. The run with the coupling was started with the spins along the layer's normal.", "The cell given is the layer's magnetic one, with 2 times the area of its chemical cell.", "The layer keeps about the crystal's gap, which suggests that its f electrons fill the same orbitals. If they don't, the exfoliation energy may be far off.", "The remaining notes are on the crystal's structure and ground state.", "The ground state's moments on plutonium are the spins alone, without the orbital moments that spin–orbit coupling brings. The real moments on plutonium, and their order, may be quite different, or they may vanish.", "In its magnetic order, a distortion shifts atoms by up to 0.01 Å, which is averaged out in the structure that is given."]}, "run_times": {"this_property": ["r²SCAN+rVV10 single point, 7 runs (16 atoms, spin-polarised): from 23 s (160 k-points) to 89 s (40 k-points, cell with vacuum) on 16 vCPUs, summing to 5.7 min.", "r²SCAN+rVV10 relaxation in a fixed cell, 4 runs (16 atoms, spin-polarised): from 33 s (160 k-points, 2 steps) to 1.8 min (40 k-points, cell with vacuum, 3 steps) on 16 vCPUs, summing to 4.1 min.", "r²SCAN+rVV10 single point with band energies, 5 runs (16 atoms, spin-polarised, cell with vacuum): from 28 s to 81 s (both of those: 40 k-points, bands at 39 k-points) on 16 vCPUs, summing to 3.5 min.", "HSE06 single point with band energies, 3 runs (16 atoms, bands at 3 k-points, spin-polarised): from 4.1 min to 7.1 min (both of those: 30 k-points) on 16 vCPUs (Intel Xeon), summing to 17 min.", "HSE06 single point with band energies (16 atoms, 18 k-points, bands at 3 k-points, spin-polarised, cell with vacuum): 3.5 min on 32 vCPUs (Intel Xeon).", "PBEsol+U single point, 4 runs (16 atoms, spin-polarised): from 16 s (8 k-points, cell with vacuum) to 31 s (12 k-points) on 4 vCPUs (Intel Xeon), summing to 98 s.", "PBEsol+U search for the lowest filling of the orbitals, 2 runs (16 atoms, spin-polarised, light settings): 2.3 min (12 k-points) and 2.6 min (8 k-points, cell with vacuum) on 4 vCPUs (Intel Xeon).", "r²SCAN+rVV10+SOC single point with band energies, 2 runs (16 atoms, 24 k-points, cell with vacuum): 2.6 min (with a search for the band edges over many further k-points) and 4.9 min (bands at 15 k-points) on 16 vCPUs.", "Together these used 12 vCPU-hours."]}}